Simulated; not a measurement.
{"formula": "Ta4FeGe3", "space_group": "I4/mcm", "property": "relaxed structure and formation energy", "method": {"name": "r²SCAN", "program": "dft", "known_error": "On magnetic metals in our tests, it missed measured formation enthalpies by 0.08 eV per atom and volumes by 2% on average. Its competing phases and elements may have used any of our builds. Put on one zero, their energies agreed within 0.13 meV per atom in nine of ten, but about one magnetic run in fifty ended in another state."}, "notes": ["A learned potential took the relaxation's first steps, and DFT finished it. No distortion of lower symmetry was looked for, except any that an order of spins or orbitals brings, so the crystal may be unstable against one.", "The values with spin–orbit coupling rest on a further run, with no atom moved and the spins started along c. All the others leave it out.", "The hull is built from a list of measured and predicted phases of these elements, in the same method. Most of those were relaxed by a learned potential and then loosely by DFT, which in a few left the potential's cell as it was.", "In our tests the cohesive energies of 22 transition metals missed by 0.4 eV per atom on average, and a compound carries its elements' errors in proportion.", "The states at the Fermi level are averaged over about 0.1 eV.", "A label such as Ge1 counts that element's sites, in the structure's order.", "The formation energy is relative to bcc Ta, ferromagnetic bcc Fe and diamond Ge.", "Our list of phases has no other structure of this formula, so none was compared.", "r²SCAN puts the magnetic metals Cr, Fe and Co too low in energy beside many of their compounds, so one that has been made can seem unstable, most of all where that element is among its competing phases. In our tests, the formation energies of CoSb, Co₂P, Zr₂Co, HfCo₂, FeGe, FeSi and Cr₃Si lay about 0.1 to 0.2 eV per atom above measured ones, but those of Pt's alloys with Cr or Fe (CrPt₃, FePt, FePt₃ and Fe₃Pt) lay about as far below.", "r²SCAN can give a metal moments that are too large, or that the real one lacks, and can choose the wrong order."], "caution": "Some of these results are doubtful; see the notes after them.", "values": {"formation_energy_eV_per_atom": -0.313, "energy_above_hull_meV_per_atom": 41, "cohesive_energy_eV_per_atom": 6.33, "band_gap_eV": 0.0, "states_at_fermi_level_per_eV_per_atom": 0.42, "unenhanced_sommerfeld_coefficient_mJ_per_K2_per_mol_of_atoms": 0.98, "density_g_per_cm3": 13.18, "volume_Å3_per_atom": 15.71, "magnetic_order": "ferromagnetic", "kind_of_order_is_decided_in_this_method": false, "net_moment_μB_per_formula_unit": 2.81, "formation_energy_with_spin_orbit_eV_per_atom": -0.321, "band_gap_with_spin_orbit_eV": 0.0, "states_at_fermi_level_with_spin_orbit_per_eV_per_atom": 0.43, "dimensions_of_bonding": 3, "is_polar": false, "nearest_neighbours_Å": {"Fe–Fe": 2.48, "Ge–Ge": 2.48, "Fe–Ge": 2.56, "Ta–Ge": 2.67}, "neighbours": {"Ta": "6 Ge at 2.67 to 2.87 Å, 7 Ta at 2.83 to 3.34 Å and 2 Fe at 3.18 Å", "Fe": "2 Fe at 2.48 Å, 4 Ge at 2.56 Å and 8 Ta at 3.18 Å", "Ge1": "2 Ge at 2.48 Å and 8 Ta at 2.67 Å", "Ge2": "2 Fe at 2.56 Å and 8 Ta (2 at 2.70, 2 at 2.71 and 4 at 2.87 Å)"}, "lowest_mixture_of_other_formulas": [{"formula": "Ta5Ge3", "space_group": "I4/mcm", "share_of_atoms": 0.6, "formation_energy_eV_per_atom": -0.418, "structure_is_from": "our own calculations"}, {"formula": "TaFeGe", "space_group": "Pnma", "share_of_atoms": 0.375, "formation_energy_eV_per_atom": -0.275, "structure_is_from": "the Materials Project"}, {"formula": "Ge", "share_of_atoms": 0.025}], "energy_above_that_mixture_meV_per_atom": 41}, "structure": {"cell": {"a": 10.07, "c": 4.959}, "sites": [["Ta", "16k", 0.0808, 0.2203, 0], ["Fe", "4b", 0, 0.5, 0.25], ["Ge", "4a", 0, 0, 0.25], ["Ge", "8h", 0.1572, 0.6572, 0]], "relaxed_in": "r²SCAN", "before_relaxation": {"source": "a calculated one from the Alexandria database", "space_group": "I4/mcm", "cell": {"a": 10.109, "c": 4.993}, "sites": [["Ta", "16k", 0.0815, 0.2204, 0], ["Fe", "4b", 0, 0.5, 0.25], ["Ge", "4a", 0, 0, 0.25], ["Ge", "8h", 0.1553, 0.6553, 0]]}}, "notes_on_the_results": {"notes": ["The magnetic order is undecided, since the lowest states are too close to rank with confidence."]}, "run_times": {"relaxation_and_ground_state": ["The learned potential PET-OMat, first guess at the structure, which DFT may not use (16 atoms): 12 s on 4 vCPUs (AMD EPYC).", "r²SCAN single point, 4 runs (16 atoms): from 15 s (160 k-points, light settings) to 38 s (160 k-points, spin-polarised, light settings) on 4 vCPUs (Intel Xeon), summing to 1.8 min.", "r²SCAN single point, 13 runs (spin-polarised): from 10 s (16 atoms, 192 k-points, light settings) to 1.8 min (64 atoms, 96 k-points) on 16 vCPUs, summing to 9.9 min.", "r²SCAN relaxation, 4 runs (spin-polarised): from 36 s (16 atoms, 160 k-points, 6 steps) to 4.2 min (32 atoms, 192 k-points, 4 steps) on 16 vCPUs, summing to 6.9 min.", "r²SCAN single point with band energies (16 atoms, 384 k-points, bands at 129 k-points, spin-polarised): 26 s on 16 vCPUs (AMD EPYC).", "r²SCAN single point with density of states (16 atoms, 81 k-points, 648-point k-mesh for the density of states, spin-polarised): 38 s on 16 vCPUs (Intel Xeon).", "r²SCAN+SOC single point with density of states (16 atoms, 81 k-points, 648-point k-mesh for the density of states): 42 s on 16 vCPUs (AMD EPYC).", "Together these used 5.1 vCPU-hours."]}}